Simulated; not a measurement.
{"material": "amorphous SiO₂/largely crystalline HfO₂ with an oxide layer of 50% Li and 50% Sn, at 3.6×10¹⁴ cations/cm²", "family": "thinner and thicker dipole layers between amorphous silica and largely crystalline hafnia", "design": {"dopant": "Sn", "codopant": "Li", "share": 50, "cations": 4}, "added_cations_1e14_per_cm2": {"Li": 1.81, "Sn": 1.81}, "method": "Learned potentials made this structure. NEP89 quenched the two films, and PET-MAD relaxed them, and then, with every mass set to 25 u, melted the middle of the stack at 5000 K, held it at 3200 K for 4.5 ps, cooled it to 1400 K in 9 ps and then to 100 K, and relaxed it. r²SCAN at 500 eV (PAW, Γ point, dipole correction) then relaxed it for up to 12 steps, towards 0.12 eV/Å. Atoms tagged 0 stayed where the potentials put them, and those tagged 2 moved as one body. The undoped stacks' and crystalline oxides' values were calculated beforehand in the DFT code, with the same PAW files. A threshold shift is the vacuum step of a blank, which is the same stack with a layer of HfO₂, less this stack's. The blank's layer has as many cations as this one. What HSE06 adds to the blank is taken from a blank with eight. No cell was tested for whether bonds still join the silica to the hafnia.", "check_against_measurements": "At this dose the method failed its check. With La, Al and Y, mean shifts from the blank were 0.165 V off, where predicting no shift gives 0.166, though the three came out in the measured order. From the stack with no layer, which wasn't the check's zero, they were 0.05 V off. The measured values were interpolated or scaled from other doses, and the other elements and quantities are unchecked at this one. No measured shift was compared for Li. No measured shift was compared for Sn.", "limits": "There is no silicon channel, gate metal or fixed charge, and the layer was put at the interface by hand. The potentials have no explicit long-range electrostatics. PET-MAD's energies favour large dipoles more than r²SCAN's do, so it probably exaggerates differences between layers. The slab's free faces can set its gap. The melt's height is fixed by an assumed volume for each oxide, which the added thickness mostly repeats.", "note": "This is one small glass. Its step scatters from glass to glass by 0.6 to 1.2 V, depending on the layer, so only the mean of many is a prediction. A state's shares are as the DFT code divides it among the atoms, and another division would give other shares.", "zero_of_the_shifts": "The blank only adds HfO₂ to HfO₂, which should shift nothing, yet its vacuum step lies 0.21 ± 0.05 V from that of the stack with no layer, for an unknown cause. So the zero of these shifts is unsure by about that much, and those from the blank were mostly more negative than the measured ones.", "threshold_shift_of_all_cells_V": {"mean": -0.306, "standard_error": 0.077, "cells": 124, "mean_from_the_stack_with_no_layer": -0.094}, "r2SCAN": {"vacuum_step_hafnia_less_silica_eV": -1.699, "slab_gap_eV": 3.328, "highest_filled_state_shares": {"Si": 0.01, "O": 0.95, "Hf": 0.03, "Li": 0.0, "Sn": 0.0}, "lowest_empty_state_shares": {"Si": 0.03, "O": 0.56, "Hf": 0.09, "Li": 0.0, "Sn": 0.32}, "threshold_shift_V": 0.547, "largest_force_left_eV_per_angstrom": 0.047, "dopants": {"Li": {"effective_coordination_number": 2.97, "oxygen_bond_angstrom": 1.915, "share_of_its_oxygens_on_Si": 0.5, "share_of_its_oxygens_on_Hf": 0.83}, "Sn": {"effective_coordination_number": 4.22, "oxygen_bond_angstrom": 2.005, "share_of_its_oxygens_on_Si": 0.44, "share_of_its_oxygens_on_Hf": 0.67}}, "Si_O_Si_bridges": 41, "oxygens_on_one_Si": 14, "O_O_bonds": 0}, "structure_from_the_learned_potentials": {"cell_angstrom": [10.5, 10.5, 27.0], "elements": "Si O O O O Si O Si O O O O O O O O Si O O O O Si Si O Si Si Si Si O O O O O O O O O Si O O O Si Si O O O Si O Si Si Si Si O O Si O O O O O O O Si Si O O Si Si O Si O O Hf O O O Hf O O Hf O Hf Hf Hf O O O Hf Hf Hf O O O O O O O O O O O Hf O Hf Hf O O O Hf Hf O Hf O Hf O O O O O Hf Hf O O O O O Hf O O O O Hf Hf O Hf O O O O O O O Hf Hf O O O Li Sn O Li Sn O", "tags": "111110011001101000000000011101110111111111001001100110110110101100000001212111111121211212121212122122221121111111212222212221112212211122221222111111111", "positions_angstrom": [[1.502, 8.724, 10.461], [9.645, 8.015, 15.829], [1.155, 0.99, 16.414], [2.678, 7.652, 10.836], [4.318, 0.388, 10.199], [8.188, 0.898, 6.659], [1.486, 5.811, 5.01], [4.806, 1.74, 11.007], [9.903, 6.14, 13.911], [5.612, 6.841, 7.007], [10.018, 4.666, 8.27], [8.572, 3.92, 13.122], [9.495, 1.306, 12.198], [2.063, 1.444, 7.63], [8.677, 9.398, 10.276], [3.98, 1.221, 5.682], [5.26, 0.381, 6.252], [0.76, 6.857, 7.326], [5.217, 0.581, 7.853], [10.128, 4.132, 5.763], [8.543, 2.496, 6.986], [6.962, 6.324, 7.806], [1.515, 7.2, 5.92], [6.756, 0.891, 5.847], [4.861, 9.972, 8.961], [2.741, 5.968, 10.75], [9.997, 2.185, 10.895], [8.657, 6.603, 12.984], [9.312, 0.175, 5.685], [5.189, 2.959, 9.944], [8.671, 5.839, 11.543], [4.242, 5.477, 10.36], [3.102, 7.544, 6.133], [0.153, 7.838, 10.096], [6.099, 1.29, 11.977], [3.593, 2.286, 11.915], [6.226, 9.328, 9.55], [0.087, 6.806, 15.184], [1.776, 10.05, 9.565], [10.385, 1.429, 9.468], [6.425, 5.35, 9.015], [6.44, 0.917, 13.535], [1.259, 4.335, 5.724], [4.125, 8.691, 8.268], [1.698, 5.594, 9.564], [7.865, 5.227, 6.94], [2.407, 1.551, 6.0], [1.574, 7.306, 14.719], [3.573, 0.801, 14.724], [0.943, 5.465, 8.147], [9.067, 4.085, 7.019], [7.72, 9.181, 8.985], [4.985, 0.382, 14.096], [0.387, 9.993, 7.55], [9.748, 8.662, 11.217], [6.563, 8.129, 16.152], [1.448, 0.438, 5.304], [7.317, 6.506, 13.865], [2.573, 10.044, 14.669], [7.754, 7.709, 8.238], [0.858, 2.901, 11.362], [8.077, 10.421, 8.004], [8.132, 4.298, 11.629], [5.564, 4.553, 10.153], [0.643, 8.482, 5.367], [5.111, 9.277, 5.928], [0.287, 9.986, 5.926], [4.492, 8.036, 6.811], [2.027, 2.975, 5.266], [0.948, 0.635, 8.551], [1.867, 4.512, 7.227], [2.381, 5.213, 12.141], [8.422, 9.857, 20.451], [3.735, 0.994, 16.378], [4.542, 9.85, 21.937], [3.076, 4.573, 16.388], [10.103, 1.219, 17.696], [1.483, 7.894, 17.281], [7.421, 10.149, 13.978], [4.685, 4.468, 17.795], [5.737, 4.111, 15.993], [2.808, 6.585, 16.217], [0.588, 1.096, 21.548], [10.1, 8.208, 17.856], [7.307, 1.108, 20.168], [9.028, 6.462, 18.34], [8.761, 9.87, 17.64], [5.839, 1.103, 21.562], [6.524, 5.984, 15.618], [3.18, 6.342, 20.457], [3.412, 10.037, 18.434], [1.733, 9.844, 21.976], [5.93, 2.774, 18.099], [4.542, 6.345, 21.939], [4.616, 6.448, 15.228], [1.734, 6.341, 21.976], [8.809, 3.266, 10.56], [6.987, 6.357, 21.99], [1.737, 2.842, 21.975], [3.572, 6.343, 18.242], [4.592, 4.601, 19.974], [0.59, 8.094, 21.552], [4.588, 1.098, 19.976], [0.589, 4.594, 21.551], [2.11, 3.332, 12.763], [0.697, 9.324, 11.828], [4.545, 2.853, 21.931], [6.022, 9.684, 18.359], [5.05, 0.878, 17.992], [9.661, 4.654, 17.669], [8.258, 4.595, 16.244], [2.226, 9.771, 16.888], [3.043, 2.316, 14.475], [2.242, 2.738, 16.479], [9.835, 1.108, 19.964], [3.346, 2.797, 18.246], [9.839, 8.102, 19.969], [4.592, 8.093, 19.979], [9.792, 9.857, 21.922], [5.838, 4.604, 21.564], [8.425, 6.357, 20.457], [6.078, 6.1, 17.716], [7.31, 8.105, 20.171], [6.988, 2.855, 21.984], [6.984, 9.855, 21.981], [6.498, 0.842, 16.506], [7.218, 2.775, 16.476], [3.845, 8.435, 16.495], [2.061, 1.094, 20.16], [9.793, 6.352, 21.93], [8.619, 2.795, 18.207], [8.423, 2.858, 20.453], [3.178, 9.844, 20.458], [0.67, 3.048, 14.274], [5.191, 7.946, 17.932], [0.421, 5.71, 16.377], [9.836, 4.605, 19.968], [2.065, 8.092, 20.167], [7.31, 4.61, 20.173], [2.061, 4.593, 20.162], [0.619, 9.98, 18.248], [9.795, 2.853, 21.924], [5.841, 8.101, 21.566], [3.178, 2.845, 20.453], [8.996, 8.127, 12.521], [7.13, 2.184, 14.305], [6.527, 4.444, 11.455], [4.924, 8.368, 14.906], [9.336, 2.319, 13.949], [9.046, 1.531, 15.865], [1.585, 8.9, 13.559], [7.634, 9.791, 15.956], [0.581, 3.135, 17.588]]}, "structure_after_r2SCAN": {"cell_angstrom": [10.5, 10.5, 27.0], "elements": "Si O O O O Si O Si O O O O O O O O Si O O O O Si Si O Si Si Si Si O O O O O O O O O Si O O O Si Si O O O Si O Si Si Si Si O O Si O O O O O O O Si Si O O Si Si O Si O O Hf O O O Hf O O Hf O Hf Hf Hf O O O Hf Hf Hf O O O O O O O O O O O Hf O Hf Hf O O O Hf Hf O Hf O Hf O O O O O Hf Hf O O O O O Hf O O O O Hf Hf O Hf O O O O O O O Hf Hf O O O Li Sn O Li Sn O", "tags": "111110011001101000000000011101110111111111001001100110110110101100000001212111111121211212121212122122221121111111212222212221112212211122221222111111111", "positions_angstrom": [[1.477, 8.776, 10.418], [9.43, 8.213, 15.517], [0.976, 1.192, 16.121], [2.676, 7.744, 10.794], [4.255, 0.404, 10.145], [8.188, 0.898, 6.659], [1.486, 5.811, 5.01], [4.707, 1.832, 10.818], [9.699, 6.183, 13.715], [5.612, 6.841, 7.007], [10.018, 4.666, 8.27], [8.561, 4.028, 12.914], [9.501, 1.4, 12.087], [2.063, 1.444, 7.63], [8.677, 9.486, 10.211], [3.98, 1.221, 5.682], [5.26, 0.381, 6.252], [0.76, 6.857, 7.326], [5.217, 0.581, 7.853], [10.128, 4.132, 5.763], [8.543, 2.496, 6.986], [6.962, 6.324, 7.806], [1.515, 7.2, 5.92], [6.756, 0.891, 5.847], [4.861, 9.972, 8.961], [2.738, 6.074, 10.702], [9.922, 2.286, 10.761], [8.489, 6.654, 12.748], [9.312, 0.175, 5.685], [5.08, 3.029, 9.737], [8.5, 5.9, 11.3], [4.216, 5.569, 10.28], [3.102, 7.544, 6.133], [0.14, 7.884, 10.044], [6.024, 1.452, 11.756], [3.462, 2.4, 11.664], [6.217, 9.329, 9.561], [-0.127, 6.987, 14.909], [1.791, 10.093, 9.547], [10.372, 1.461, 9.409], [6.428, 5.37, 9.005], [6.341, 1.096, 13.312], [1.259, 4.335, 5.724], [4.125, 8.691, 8.268], [1.682, 5.648, 9.557], [7.865, 5.227, 6.94], [2.407, 1.551, 6.0], [1.344, 7.485, 14.399], [3.47, 0.981, 14.453], [0.943, 5.465, 8.147], [9.067, 4.085, 7.019], [7.701, 9.187, 8.962], [4.882, 0.528, 13.848], [0.387, 9.993, 7.55], [9.722, 8.727, 11.137], [6.35, 8.315, 15.827], [1.448, 0.438, 5.304], [7.109, 6.6, 13.552], [2.423, 10.271, 14.368], [7.754, 7.709, 8.238], [0.707, 3.141, 11.212], [8.077, 10.421, 8.004], [8.02, 4.338, 11.443], [5.487, 4.587, 10.066], [0.643, 8.482, 5.367], [5.111, 9.277, 5.928], [0.287, 9.986, 5.926], [4.492, 8.036, 6.811], [2.027, 2.975, 5.266], [0.948, 0.635, 8.551], [1.867, 4.512, 7.227], [2.389, 5.363, 12.112], [8.198, 10.08, 20.113], [3.575, 1.185, 16.094], [4.317, 10.073, 21.599], [2.865, 4.784, 16.028], [9.932, 1.432, 17.419], [1.29, 8.117, 16.928], [7.343, 10.353, 13.743], [4.452, 4.662, 17.462], [5.517, 4.308, 15.675], [2.62, 6.79, 15.867], [0.363, 1.319, 21.21], [9.922, 8.41, 17.543], [7.083, 1.331, 19.83], [8.801, 6.684, 18.013], [8.575, 10.061, 17.37], [5.614, 1.326, 21.224], [6.297, 6.168, 15.31], [2.955, 6.564, 20.119], [3.243, 10.217, 18.109], [1.508, 10.066, 21.638], [5.708, 2.989, 17.775], [4.317, 6.568, 21.601], [4.417, 6.657, 14.871], [1.509, 6.564, 21.638], [8.665, 3.273, 10.387], [6.762, 6.58, 21.652], [1.512, 3.065, 21.637], [3.343, 6.558, 17.897], [4.367, 4.824, 19.636], [0.365, 8.317, 21.215], [4.363, 1.321, 19.638], [0.364, 4.816, 21.214], [2.039, 3.473, 12.568], [0.637, 9.418, 11.741], [4.32, 3.076, 21.593], [5.842, 9.869, 18.033], [4.882, 1.074, 17.687], [9.44, 4.865, 17.369], [8.053, 4.796, 15.939], [2.046, 9.982, 16.578], [2.99, 2.504, 14.193], [1.999, 2.964, 16.115], [9.61, 1.331, 19.626], [3.107, 3.038, 17.92], [9.614, 8.325, 19.631], [4.367, 8.316, 19.641], [9.567, 10.08, 21.584], [5.614, 4.826, 21.226], [8.2, 6.58, 20.119], [5.844, 6.299, 17.402], [7.085, 8.328, 19.833], [6.763, 3.077, 21.646], [6.76, 10.077, 21.643], [6.35, 1.034, 16.232], [7.01, 2.989, 16.166], [3.653, 8.642, 16.143], [1.836, 1.316, 19.822], [9.568, 6.574, 21.592], [8.404, 3.004, 17.899], [8.198, 3.08, 20.115], [2.953, 10.067, 20.12], [0.626, 3.236, 14.158], [4.967, 8.153, 17.603], [0.22, 5.933, 16.133], [9.612, 4.828, 19.63], [1.841, 8.315, 19.829], [7.085, 4.833, 19.835], [1.837, 4.816, 19.824], [0.44, 10.181, 17.948], [9.571, 3.076, 21.586], [5.616, 8.324, 21.228], [2.953, 3.068, 20.116], [8.915, 8.178, 12.387], [6.97, 2.393, 14.062], [6.402, 4.405, 11.392], [4.747, 8.552, 14.559], [9.298, 2.464, 13.781], [8.888, 1.719, 15.612], [1.461, 9.08, 13.39], [7.45, 9.954, 15.703], [0.361, 3.344, 17.267]]}, "run_times": ["melt and quench of 2 cells with the learned potential PET-MAD, 64 runs (153 atoms): 2,410 to 6,810 s each on 4 vCPUs (AMD EPYC, Intel Xeon).", "r²SCAN relaxation, 128 runs (153 atoms): 100 to 807 s each on 16 vCPUs (AMD EPYC, Intel Xeon).", "HSE06 single point, 4 runs (153 atoms): 536 to 932 s each on 16 vCPUs (AMD EPYC, Intel Xeon)."]}